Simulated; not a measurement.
{"formula": "Sr2CrOsO6", "space_group": "R-3", "property": "phonon spectrum", "method": {"name": "harmonic phonons by finite displacements in r²SCAN+U", "program": "The DFT code for the forces and phonopy 4.13 for the interpolation, with our own scripts for the force constants and sums", "known_error": "In our tests of r²SCAN on magnetic insulators, mostly with a U, the highest optical frequency at Γ, without any longitudinal shift, was typically 1% from the measured one and at worst 35% (17 crystals), and the entropy, which lacks the spins' part, up to 22% too low (4)."}, "notes": ["The force constants are from frozen waves at 4 distinct wavevectors, on a superlattice that is at least 11 Å across.", "The LO–TO splitting is from Born charges and ε∞ found by perturbation theory with PBEsol+U, on the crystal as relaxed in PBEsol+U, with a U of 2.8 eV on Cr and 2.5 eV on Os, so the longitudinal modes and the highest frequency are less sure than the rest.", "The sums over the modes are given whether or not the crystal survives to each temperature, and leave out anharmonicity, thermal expansion and the spins' part.", "The forces are those of its calculated ferrimagnetic order at 0 K.", "An instability between the calculated wavevectors could be missed, as could a weak one to a uniform strain.", "The Debye temperature is that of a Debye spectrum with the same mean frequency, and can lie far from the usual one, which rests on the sound waves.", "The dispersion's lines are in the reciprocal axes of the conventional cell, and run from Γ up to the wave that doubles the primitive cell. A point with * is interpolated, which is least sure for the lowest branches, and can make a real mode imaginary. At ζ = 0 the longitudinal modes have their shift for that direction.", "Wavevectors q are in the reciprocal axes of the conventional cell.", "The values leave out spin–orbit coupling.", "The remaining notes are on the crystal's structure and ground state.", "With spin–orbit coupling a gap in r²SCAN+U is usually too narrow, so it needn't be nearer the real one than the gap without.", "The magnetic orders were compared without spin–orbit coupling, which is strong on Os, and can change which is lowest.", "r²SCAN+U can choose the wrong magnetic order, or give one to a crystal that really has none."], "caution": "The crystal's structure or ground state is in some doubt; see the notes after the results.", "values": {"has_imaginary_modes": false, "highest_frequency_cm-1": 818, "optical_frequencies_at_gamma_cm-1": [40, 40, 133, 135, 148, 149, 149, 151, 151, 286, 286, 306, 316, 316, 324, 329, 337, 337, 384, 400, 400, 585, 596, 596, 685, 685, 817], "frequencies_at_zone_boundary_cm-1": {"q = (0, 1/2, 1)": [58, 102, 112, 116, 117, 123, 144, 149, 167, 185, 261, 263, 266, 283, 288, 297, 307, 313, 325, 342, 374, 386, 428, 440, 582, 587, 590, 688, 778, 801], "q = (1/2, 0, 1/2)": [88, 102, 105, 117, 120, 129, 153, 170, 176, 188, 197, 222, 233, 279, 284, 306, 314, 326, 355, 356, 370, 374, 429, 439, 620, 623, 674, 678, 784, 801], "q = (0, 0, 3/2)": [102, 102, 114, 119, 119, 129, 168, 168, 185, 191, 191, 239, 269, 281, 281, 281, 312, 312, 370, 370, 372, 372, 410, 424, 623, 623, 677, 677, 783, 799]}, "dispersion_cm-1": {"(ζ, 0, 0)": {"ζ = 0": [0, 0, 0, 40, 40, 133, 135, 148, 149, 151, 151, 163, 286, 287, 306, 316, 317, 324, 329, 337, 384, 400, 400, 418, 585, 596, 685, 685, 739, 817], "ζ = 3/4*": [88, 99, 107, 126, 128, 139, 151, 166, 169, 176, 190, 218, 265, 273, 304, 305, 308, 326, 334, 361, 375, 379, 425, 427, 600, 617, 663, 673, 780, 803], "ζ = 3/2": [58, 102, 112, 116, 117, 123, 144, 149, 167, 185, 261, 263, 266, 283, 288, 297, 307, 313, 325, 342, 374, 386, 428, 440, 582, 587, 590, 688, 778, 801]}, "(ζ, ζ, 0)": {"ζ = 0": [0, 0, 0, 40, 40, 133, 135, 148, 149, 151, 151, 163, 286, 287, 306, 316, 317, 324, 329, 337, 384, 400, 400, 418, 585, 596, 685, 685, 739, 817], "ζ = 1/3*": [93, 103, 105, 115, 120, 133, 154, 160, 179, 189, 213, 236, 254, 271, 292, 308, 312, 324, 347, 358, 364, 371, 436, 438, 591, 605, 636, 675, 793, 796], "ζ = 1/2": [58, 102, 112, 116, 117, 123, 144, 149, 167, 185, 261, 263, 266, 283, 288, 297, 307, 313, 325, 342, 374, 386, 428, 440, 582, 587, 590, 688, 778, 801]}, "(0, 0, ζ)": {"ζ = 0": [0, 0, 0, 40, 40, 135, 148, 149, 149, 151, 151, 155, 286, 286, 312, 316, 316, 324, 337, 337, 384, 394, 400, 400, 596, 596, 685, 685, 735, 817], "ζ = 3/4*": [70, 70, 110, 110, 112, 125, 149, 152, 152, 162, 162, 188, 289, 289, 298, 307, 312, 312, 347, 347, 393, 393, 398, 409, 607, 607, 684, 684, 753, 814], "ζ = 3/2": [102, 102, 114, 119, 119, 129, 168, 168, 185, 191, 191, 239, 269, 281, 281, 281, 312, 312, 370, 370, 372, 372, 410, 424, 623, 623, 677, 677, 783, 799]}}, "density_of_states": {"bin_width_cm-1": 50, "percent_of_modes": [0, 6, 17, 13, 4, 10, 14, 9, 7, 0, 0, 3, 5, 5, 0, 4, 2]}, "mean_frequency_cm-1": 330, "mean_frequency_by_element_cm-1": {"Sr": 133, "Cr": 306, "Os": 203, "O": 422}, "debye_temperature_of_the_mean_frequency_K": 634, "widest_gap_cm-1": 142, "branch_groups": [{"branches": 24, "range_cm-1": [0, 440], "kinetic_energy_percent": {"O": 51, "Sr": 25, "Cr": 12, "Os": 12}}, {"branches": 4, "range_cm-1": [582, 693], "kinetic_energy_percent": {"O": 96}}, {"branches": 2, "range_cm-1": [735, 818], "kinetic_energy_percent": {"O": 97}}], "zero_point_energy_meV_per_atom": 61.4, "vibrational_free_energy_meV_per_atom": {"50 K": 61, "100 K": 60, "200 K": 49, "298 K": 31, "600 K": -62, "1000 K": -241}, "vibrational_entropy_J_per_K_mol_atoms": {"50 K": 1.3, "100 K": 5.5, "200 K": 14.2, "298 K": 21.4, "600 K": 36.7, "1000 K": 48.9}, "isochoric_heat_capacity_J_per_K_mol_atoms": {"50 K": 3.4, "100 K": 9.1, "200 K": 16.2, "298 K": 19.7, "600 K": 23.3, "1000 K": 24.3}, "isochoric_specific_heat_at_298_K_J_per_g_K": 0.384, "mean_on_site_force_constant_N_per_m": {"Sr": 104, "Cr": 314, "Os": 651, "O": 207}, "rms_displacement_along_one_axis_at_298_K_Å": {"Sr": 0.079, "Cr": 0.053, "Os": 0.047, "O": 0.088}, "rms_displacement_along_one_axis_at_0_K_Å": {"Sr": 0.04, "Cr": 0.035, "Os": 0.024, "O": 0.058}, "rms_displacement_by_axis_at_298_K_Å": {"Sr": {"c": 0.08, "perpendicular to c": 0.079}, "Cr": {"c": 0.053, "perpendicular to c": 0.054}, "Os": {"c": 0.047, "perpendicular to c": 0.047}, "O": {"c": 0.092, "perpendicular to c": 0.086}}}, "structure": {"cell": {"a": 5.535, "c": 13.459}, "sites": [["Sr", "6c", 0, 0, 0.2499], ["Cr", "3a", 0, 0, 0], ["Os", "3b", 0, 0, 0.5], ["O", "18f", 0.001, 0.4666, 0.2498]], "relaxed_in": "r²SCAN+U (U = 1 eV on Cr)", "starting_structure": "a calculated one from the Materials Project"}, "ground_state": {"method": "r²SCAN+U", "program": "dft", "energy_above_hull_meV_per_atom": 0, "magnetic_order": "ferrimagnetic"}, "notes_on_the_results": {"notes": ["The optical frequencies at Γ are without the shift of the longitudinal modes, which takes none above the highest.", "The zone's boundary is listed only where a wave doubles the cell. The softest mode there has 67% of its kinetic energy on O and 33% on Sr. O moves furthest.", "The remaining notes are on the crystal's structure and ground state.", "The crystal has moments on Os, which has no U, and in our tests on such compounds the gap in r²SCAN+U was typically a third of HSE06's."]}, "run_times": {"this_property": ["r²SCAN+U single point (10 atoms, 6×6×6 k-mesh, spin-polarised): 19 s on 4 vCPUs (AMD EPYC).", "r²SCAN+U single point, 50 runs (spin-polarised): from 12 s (10 atoms, 6×6×6 k-mesh) to 42 s (20 atoms, 108 k-points) on 16 vCPUs (AMD EPYC), summing to 23 min.", "PBEsol+U single point, 3 runs (10 atoms, spin-polarised): from 8 s (4×4×4 k-mesh) to 22 s (400 k-points) on 4 vCPUs (AMD EPYC), summing to 39 s.", "PBEsol+U relaxation (10 atoms, 162 k-points, spin-polarised, 5 steps): 9 s on 16 vCPUs (AMD EPYC).", "PBEsol+U single point with band energies (10 atoms, 7×7×7 k-mesh, bands at 175 k-points, spin-polarised): 14 s on 16 vCPUs (AMD EPYC).", "PBEsol+U single point with band energies (10 atoms, 7×7×7 k-mesh, bands at 7 k-points, spin-polarised): 8 s on 4 vCPUs (AMD EPYC).", "PBEsol+U DFPT permittivity and Born charges with their ground state (10 atoms, 6×6×6 k-mesh, further k-points of its own for the field's response, spin-polarised): 25 s on 16 vCPUs (AMD EPYC).", "phonopy, phonon spectrum and thermal properties from given force constants (10 atoms): 2 s on 4 vCPUs (AMD EPYC).", "phonopy, phonon density of states from given force constants (10 atoms): 2 s on 4 vCPUs (AMD EPYC).", "phonopy, phonon dispersion from given force constants (10 atoms): 1 s on 4 vCPUs (AMD EPYC).", "Together these used 6.5 vCPU-hours."]}}